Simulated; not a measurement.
{"formula": "Gd2GeCl2", "space_group": "P-3m1", "property": "Mössbauer parameters", "of": {"nucleus": "155Gd"}, "method": {"name": "r²SCAN+rVV10", "program": "dft", "known_error": "In our tests its isomer shifts missed 17 measured ones by 0.02 mm/s on average, of a range of 0.7."}, "notes": ["The parameters are for atoms at rest. Velocities are for the γ ray of 86.5 keV. The coupling is eQVzz, for the ground level's tabulated quadrupole moment Q of +1270 mb (Stone, IAEA, INDC(NDS)-0833, 2021).", "The isomer shift is against a source in SmPd₃, from the density at the nucleus by a straight line that is fitted to the measured shifts of 17 sites. Thirteen of those sites are in closely related silicides, and none is in an oxide. In our tests on three metals, Vzz was 0.4 to 1.6 times the measured one.", "Spin–orbit coupling is left out, which can move the gradients at and beside Gd. In our tests it moved some heavy elements' by next to nothing, and Bi's in Bi₂Se₃ by over half.", "The gradients are those of the magnetic state, whose order, uneven filling of the orbitals or slight distortion can give a site a gradient or an asymmetry that the structure's symmetry forbids.", "The remaining notes are on the crystal's structure and ground state.", "r²SCAN+rVV10 can choose the wrong magnetic order, or give one to a crystal that really has none."], "caution": "The crystal's structure or ground state is in some doubt; see the notes after the results.", "values": {"sites": {"Gd": {"isomer_shift_mm_per_s": 0.55, "quadrupole_coupling_mm_per_s": 1.99, "Vzz_1e21_V_per_m2": 4.52, "asymmetry": 0.05, "Vzz_axis": "along c"}}}, "structure": {"cell": {"a": 4.123, "c": 9.106}, "sites": [["Gd", "2d", "1/3", "2/3", 0.1794], ["Ge", "1a", 0, 0, 0], ["Cl", "2d", "1/3", "2/3", 0.6513]], "relaxed_in": "r²SCAN+rVV10", "starting_structure": "a calculated one, made by putting other elements into a structure from the Materials Project or the Crystallography Open Database and relaxing it with the learned potential PET-OMat"}, "ground_state": {"method": "r²SCAN+rVV10", "program": "dft", "energy_above_hull_meV_per_atom": 0, "magnetic_order": "antiferromagnetic"}, "notes_on_the_results": {"notes": ["No hyperfine field is given, since in our tests at Eu and Gd its contact part was 3 to 8 times the whole measured field.", "The remaining notes are on the crystal's structure and ground state.", "In r²SCAN+rVV10, a gap as narrow as this crystal's is often half the real one, or less."]}, "run_times": {"this_property": ["r²SCAN+rVV10 single point with electric field gradients (10 atoms, 432 k-points, spin-polarised): 92 s on 16 vCPUs (Intel Xeon)."]}}